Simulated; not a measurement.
{"formula": "Y3ScO", "space_group": "Pm-3m", "property": "magnetic ground state among collinear orders", "method": {"name": "r²SCAN", "program": "dft", "known_error": "On metals with no moment on V to Ni or in an f shell in our tests, it told rightly whether a magnet has a net moment or is an antiferromagnet in 4 of 7, gave moments to 7 of 18 that have no magnetic order, and made weak magnets' moments several times too large. Its competing phases and elements may have used one too. Put on one zero, their energies agreed within 0.13 meV per atom in nine of ten, but about one magnetic run in fifty ended in another state."}, "notes": ["The moments are spins alone, and a site's is that within a sphere whose radius is about 0.4 of its atom's shortest bond.", "r²SCAN can give a metal moments that are too large, or that the real one lacks, and can choose the wrong order."], "caution": "Some of these results are doubtful; see the notes after them.", "values": {"magnetic_order": "antiferromagnetic", "kind_of_order_is_decided_in_this_method": true, "net_moment_μB_per_formula_unit": 0.0, "site_moments_μB": {"Y": [0.12, -0.12, 0.0], "Sc": [0.84, -0.84]}, "list_of_orders": [{"order": "the ground state's order (spins opposed in 1/3 of the Sc–Sc pairs at 4.88 Å)", "energy_meV_per_magnetic_atom": -58}, {"order": "spins opposed in 2/3 of the Sc–Sc pairs at 4.88 Å", "energy_meV_per_magnetic_atom": -47}, {"order": "parallel spins (0.3 μB on Sc)", "energy_meV_per_magnetic_atom": 0}, {"order": "spins opposed in all of the Sc–Sc pairs at 4.88 Å (0.2 μB on Sc)", "energy_meV_per_magnetic_atom": 16.8}]}, "structure": {"cell": {"a": 4.896}, "sites": [["Y", "3c", 0, 0.5, 0.5], ["Sc", "1a", 0, 0, 0], ["O", "1b", 0.5, 0.5, 0.5]], "relaxed_in": "r²SCAN", "starting_structure": "a calculated one from the Alexandria database"}, "ground_state": {"method": "r²SCAN", "program": "dft", "energy_above_hull_meV_per_atom": 97}, "notes_on_the_results": {"notes": ["By their coarse meshes of k-points, the list's energies can be several meV off.", "Spins are opposed in 1/3 of the Sc–Sc pairs at 4.90 Å and in 2/3 at 6.92 Å. The spins form alternating (100) layers, 4.9 Å apart.", "This is the lowest state found from five collinear starts. The list's distances and energies, per Sc, are from rougher runs with fewer k-points, on the structure relaxed from parallel spins. With the two compared states relaxed and with the full k-points, this state lies 62 meV per Sc below parallel spins. The list leaves out the state without moments, which lies at +41.", "In its magnetic order, a distortion strains the crystal by up to 1.4%, which is averaged out in the structure that is given."]}}